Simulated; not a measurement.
{"formula": "K2CaZr(C2O4)4·8H2O", "space_group": "I-4", "property": "band gap", "method": {"name": "HSE06, without phonons or spin–orbit coupling, but for the values that name the coupling", "program": "dft"}, "notes": ["Coordinates of k are in the reciprocal axes of the conventional cell."], "values": {"band_gap_eV": 4.91, "gap_type": "indirect, but nearly direct", "valence_top_at": "zone-boundary point k = (0.5, 0, 0.5)", "conduction_bottom_at": "Γ", "least_direct_gap_eV": 4.93, "least_direct_gap_at": "Γ", "band_gap_with_spin_orbit_eV": 4.91}, "structure": {"cell": {"a": 11.294, "c": 8.66}, "sites": [["K", "2a", 0, 0, 0], ["K", "2c", 0, 0.5, 0.25], ["Ca", "2b", 0, 0, 0.5], ["Zr", "2d", 0, 0.5, 0.75], ["H", "8g", 0.0911, 0.2459, 0.2624], ["H", "8g", 0.0917, 0.7413, 0.9906], ["H", "8g", 0.1684, 0.7499, 0.1394], ["H", "8g", 0.1678, 0.2509, 0.1123], ["C", "8g", 0.0015, 0.2782, 0.5465], ["C", "8g", 0.0072, 0.7685, 0.7122], ["O", "8g", 0.0035, 0.2062, 0.4386], ["O", "8g", 0.005, 0.687, 0.8154], ["O", "8g", 0.0066, 0.3899, 0.5367], ["O", "8g", 0.016, 0.8755, 0.7341], ["O", "8g", 0.1469, 0.2951, 0.2057], ["O", "8g", 0.1478, 0.792, 0.044]], "relaxed_in": "r²SCAN+rVV10", "starting_structure": "a measured one from the Crystallography Open Database"}, "ground_state": {"method": "r²SCAN+rVV10", "program": "dft", "energy_above_hull_meV_per_atom": 35, "band_gap_eV": 3.6, "magnetic_order": "none"}, "notes_on_the_results": {"notes": ["Spin–orbit coupling doesn't change the gap in r²SCAN on this structure, and so is taken not to change HSE06's."], "on_the_method": {"known_error": "In our tests on crystals other than halides to which it gave 4 to 6 eV, HSE06 missed 14 measured band gaps by 0.4 eV on average, nearly always too narrow, and 28 edges of absorption by as much, either way."}}, "run_times": {"this_property": ["HSE06 single point with band energies (52 atoms, 3×3×3 k-mesh, bands at 4 k-points): 96 s on 16 vCPUs (AMD EPYC).", "r²SCAN single point (52 atoms, 3×3×3 k-mesh): 20 s on 4 vCPUs (AMD EPYC).", "r²SCAN single point (52 atoms, 96 k-points): 24 s on 16 vCPUs (AMD EPYC).", "r²SCAN single point with band energies, 2 runs (52 atoms, 3×3×3 k-mesh): 23 s (bands at 27 k-points) and 46 s (bands at 26 k-points) on 16 vCPUs.", "r²SCAN+SOC single point with band energies (52 atoms, 3×3×3 k-mesh, with a search for the band edges over many further k-points): 1.9 min on 16 vCPUs (AMD EPYC).", "Together these used 82 vCPU-minutes.", "Of these, the runs added for a study of the band edges with spin–orbit coupling (methods run: r²SCAN, r²SCAN+SOC) used 56 vCPU-minutes.", "A calculation may also rest on runs that weren't added for it."]}}